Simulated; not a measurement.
{"formula": "C6H3Cl2OTl", "space_group": "P2_1/c", "property": "point defect", "of": {"defect": "H vacancy", "site": ["H", "4e", 0.1439, 0.6797, 0.5725]}, "method": {"name": "r²SCAN+rVV10 supercell at one k-point, searched from several starting structures in PBEsol, corrected for its size, and set against HSE06's band edges", "program": "VASP 6.6.1, with our DFT code for the band edges and the permittivity, our DFT code for the search for higher spins, and pydefect 0.10.1 for the correction"}, "notes": ["Only the nearest neighbours are listed, so longer bonds may be left out. In such a compound of Tl, HSE06's gap may be too wide as well as too narrow, and the levels' depths err with it. The edges' error also passes into the formation energies of charged states, and of those with a shallow or localised carrier.", "The remaining notes are on the crystal's structure and ground state.", "The gap in r²SCAN+rVV10 is typically 20 to 30% too narrow, by our tests.", "With spin–orbit coupling a gap in r²SCAN+rVV10 is usually too narrow, so it needn't be nearer the real one than the gap without."], "caution": "Some of these results are doubtful; see the notes after them.", "values": {"host_band_gap_eV": 3.78, "stable_charges": null, "transition_levels": [{"charges": "0/-1", "above_valence_band_eV": 1.51, "below_conduction_band_eV": 2.27}], "formation_energy_with_fermi_level_at_valence_band_top_eV": {"0": 2.05, "-1": 3.56}, "formation_energy_with_fermi_level_in_mid_gap_eV": 1.67, "growth_for_these_energies": {"chemical_potentials_from_elements_at_0_K_eV": {"H": -0.6}, "in_equilibrium_with": ["the phases into which the crystal would decompose, in its place", "elemental C", "solid (H₃O)Cl from the Materials Project", "solid CO₂ from the Materials Project", "solid (H₃O)Cl·2H₂O from the Materials Project"]}, "opposite_growth": {"chemical_potentials_from_elements_at_0_K_eV": {"H": -0.36}, "in_equilibrium_with": ["the phases into which the crystal would decompose, in its place", "Cl₂ gas at 1000 K and 1 bar", "solid (H₃O)Cl from the Materials Project", "solid (H₃O)Cl·2H₂O from the Materials Project"], "adds_to_formation_energy_eV": 0.24}, "unpaired_electrons": {"0": 1, "-1": 0}, "capture_of_a_carrier": {"charge_before": 0, "captures": "electron", "zero_phonon_line_eV": 2.27, "relaxation_energy_eV": null, "mean_phonon_energy_meV": null, "huang_rhys_factor": null, "classical_barrier_to_nonradiative_capture_eV": null, "emission_peak_if_radiative_eV": null, "emission_width_at_300_K_eV": null}}, "structure": {"cell": {"a": 3.808, "b": 19.86, "c": 9.657, "beta": 94.3}, "sites": [["Tl", "4e", 0.24, 0.0747, 0.0988], ["H", "4e", 0.1439, 0.6797, 0.5725], ["H", "4e", 0.2098, 0.1124, 0.4858], ["H", "4e", 0.4064, 0.2311, 0.5197], ["C", "4e", 0.2848, 0.6643, 0.6691], ["C", "4e", 0.3582, 0.7107, 0.7741], ["C", "4e", 0.3549, 0.1275, 0.5816], ["C", "4e", 0.3863, 0.5963, 0.6866], ["C", "4e", 0.4293, 0.0803, 0.6851], ["C", "4e", 0.4622, 0.194, 0.6004], ["O", "4e", 0.3197, 0.5519, 0.5871], ["Cl", "4e", 0.2097, 0.7068, 0.2471], ["Cl", "4e", 0.282, 0.5021, 0.1583]], "relaxed_in": "r²SCAN+rVV10", "starting_structure": "a measured one from the Crystallography Open Database"}, "ground_state": {"method": "r²SCAN+rVV10", "program": "our DFT code", "energy_above_hull_meV_per_atom": 339, "magnetic_order": "none"}, "notes_on_the_results": {"notes": ["Charges from +3 to −1 were calculated, in a supercell of 156 atoms whose images lie 10.6 Å apart. There, at one mean-value k-point, away from Γ, VASP relaxed ten defect structures with PBEsol, and then, with r²SCAN+rVV10, the best at each charge that the defect held. A relaxation stops, often at its first step in the second functional, once it is predicted to gain under 4 meV more in the first or 8 meV in the second, and that gain is counted. One that runs out of steps may have up to 50 meV left. The size correction (after Kumagai and Oba) uses a static permittivity taken as 4.3 to 5.6 by axis. In our DFT code's perturbation theory with r²SCAN a polar vibration is too near zero in frequency to fix the permittivity, and that vibration is taken as real and very soft. Of three sites it is on the one that is lowest at a charge of +1, by 0.26 and 0.42 eV in PBEsol. Its other charges were started only there, and on another site its levels may differ.", "Aligned by the mean electrostatic potential, HSE06's valence-band top lies 0.34 eV below r²SCAN+rVV10's, and its conduction-band bottom 0.28 eV above r²SCAN+rVV10's, whose gap is 3.16 eV with the supercell's settings. These values leave out spin–orbit coupling, which narrows the ground state's gap by 0.20 eV. Unless it is said below, a deep level stays put while those edges move, so its depth changes by that edge's shift.", "It isn't known whether the defect can turn positive.", "At a charge of 0, with one unpaired electron and 69% of the atoms' spin on one C, its nearest C (at first 1.08 Å away) moves by under 0.05 Å on average. At a charge of −1, its nearest C (at first 1.08 Å away) moves about 0.1 Å inwards.", "At a charge of +1 it or the atoms near it can rearrange, but the best such structure that was found seems to miss being stable by 0.18 eV (which isn't settled) where it comes nearest: one Cl atom nearby moves 1.0 Å towards the site, and then has 1 C at 1.72 Å, while 2 other Cl atoms move 0.5 to 1.0 Å towards the site.", "By these energies the crystal can't form from Cl₂, H₂ and O₂ at 1000 K and 1 bar (−1.20 eV for Cl, −0.71 eV for H and −1.10 eV for O), so, of the growths that its competing phases allow, the one that needs the least of those gases is taken, whether or not it is the best. These energies put the crystal 339 meV per atom above its competing phases of other formulas, so it is taken as level with them, which narrows the chemical potentials' range or fixes them.", "Where a closed shell's last filled and first empty orbitals lay close in energy and were at least partly localised, our DFT code relaxed it in r²SCAN+rVV10 both without spin and as a triplet. For the charge of +1, where they lay 0.20 eV apart, the triplet puts a hole into the valence band, and so isn't counted as a state of the defect; its total energy is 0.29 eV lower than the closed shell's. With the true, wider gap the defect might hold such a triplet, so the spin at +1 is unsure in r²SCAN+rVV10. No state with opposed spins and no net moment was sought.", "For the charge of +1 the higher spin is passed over only for how its spread carriers are counted. With the true, wider gap the defect might hold them otherwise than in r²SCAN+rVV10, and that spin might then be the lower. So the energy at a charge of +1 turns on that, and isn't settled. That leaves the list of stable charges unsettled.", "At a charge of 0 the defect can capture an electron from the conduction-band bottom, which frees 2.27 eV. The energy that the atoms then give to phonons is too sensitive to the small forces that were left on the initial structure, so it isn't given, and nor is what follows from it. Any error in HSE06's gap passes into these energies. The electron is taken from its band's edge, though by this method it first traps itself in this crystal, by 0.36 eV, which would lower the zero-phonon line by as much.", "This method gives each carrier all of its band edge's move from r²SCAN to HSE06, or none of it, though a carrier may really take a part. Carriers that several atoms near the defect share are given none, which may leave the calculated state too low at a charge of +1. So the energy at a charge of +1 turns on that, and isn't settled.", "These numbers aren't settled, and are only for information. The charges that came out stable are 0 and −1. With the Fermi level at the valence-band top, the formation energy came out at 2.22 eV at a charge of +1.", "With the Fermi level less than 0.22 eV below the conduction-band bottom its energy is below zero, so it would form until it had pushed the Fermi level back. No growth is in equilibrium with so unstable a crystal. Its own atoms' chemical potentials are on average 0.34 eV higher than those that are used, and one element's may be many times that, which would shift the formation energies, but not the levels."], "on_the_method": {"known_error": "This sort of defect wasn't checked systematically, but donors' levels deeper than 0.1 eV were 0.4 eV from measured ones on average, and anion vacancies' 0.6 eV; formation energies were 0.5 eV off for Schottky and Frenkel pairs, nearly all in halides, and a like calculation of neutral oxygen vacancies was 0.8 eV off."}}, "run_times": {"this_property": ["Our DFT code, r²SCAN single point, 2 runs (52 atoms): 10 s (16 k-points) and 22 s (54 k-points) on 16 vCPUs (AMD EPYC).", "Our DFT code, r²SCAN single point with band energies, 4 runs (52 atoms): from 15 s (28 k-points, bands at 4 k-points) to 24 s (16 k-points, bands at 48 k-points) on 16 vCPUs (AMD EPYC), summing to 81 s.", "Our DFT code, HSE06 single point with band energies (52 atoms, 10 k-points, bands at 5 k-points): 3.8 min on 32 vCPUs (AMD EPYC).", "Our DFT code, r²SCAN DFPT Γ-point phonons, permittivity and Born charges with their ground state (52 atoms, 16 k-points, further k-points of its own for the field's response): 4.2 min on 16 vCPUs (AMD EPYC).", "pydefect, finite-size charge corrections, 12 runs: 2 to 5 s each on 4 vCPUs, summing to 35 s.", "Our DFT code, r²SCAN+rVV10 relaxation of a supercell's atoms, to compare its spins (155 atoms, 1 k-point, 4 steps): 4.8 min on 4 vCPUs (Intel Xeon).", "Our DFT code, r²SCAN+rVV10 relaxation of a supercell's atoms, to compare its spins (155 atoms, 1 k-point, spin-polarised, 14 steps): 16 min on 16 vCPUs (Intel Xeon).", "Its runs, timed or not, include those on the perfect crystal, and any on an element, but not those behind its hull of competing phases."]}}